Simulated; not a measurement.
{"material": "AlN with Hf on 4.17% of the cation sites and C on 4.17% of the anion sites, stress-free", "wanted": "its permittivity, stiffness and piezoelectric constants", "series": ["AlN with 2 X on cation sites and 2 C on anion sites, in a cell of 48 formula units, stress-free: the element X changes", "AlN with n Hf on cation sites and n C on anion sites, in a cell of 48 formula units, stress-free: the number n changes", "Wurtzites with 2 Hf on cation sites and 2 C on anion sites, in a cell of 48 formula units, stress-free: the host changes"], "method": "Plane-wave PAW DFT in our DFT code, at 0 K, in a neutral periodic cell of 48 formula units, Al46Hf2C2N46, with a smooth cutoff centred at 570 eV (510 in HSE06). Structures were searched with the learned potential PET-MAD, and relaxed on the forces of r²SCAN+rVV10. The cations are in one fixed quasi-random arrangement. Vacancies and guest anions are on the lowest sites that a search of the stress-free phase found. The cell's a and c are relaxed, and it keeps its hexagonal shape. Values in r²SCAN, PBEsol, LDA and HSE06 are each relaxed again in that functional, on its own lattice. Gaps are between the last filled and the first empty level on four k-points that include Γ, after a search for lower electronic states. Optical permittivities and Born charges are by perturbation theory, on k-points that our DFT code refines. The ions' harmonic response, the stiffness and the Berry phases are by finite differences on the k-point (¼, ¼, ¼), and in HSE06 on those four points.", "definitions": "Permittivities are relative and at fixed strain, stiffnesses are at fixed field, and piezoelectric constants are the proper ones. All are those of one domain, with no part from moving walls, hopping defects or a change of phase. Axis 3 is c, from a cation to the anion that it bonds along c, and the tensors are averaged about it. d33f = e33/C33 and e31f = e31 − e33·C13/C33 are a clamped film's, kt² = e33²/(e33² + ε₀·ε33·C33), and the sound speed is the longitudinal one at open circuit. The effective polar frequency is that at which one vibration with all the Born charges' strength would give the ions' part of the permittivity. The shifts are means along axis 3, for a field or a strain along it, and linearity is tested only there. Coordinations are Hoppe's effective ones.", "known_errors": ["Mean errors of r²SCAN+rVV10 against measurements at room temperature, with marks that were set beforehand: undoped wurtzites' stiffness, 5% on 15 values (mark 10%); undoped wurtzites' piezoelectric constants, 17% on 6 values (mark 20%); undoped wurtzites' static permittivity, 8% on 5 values (mark 15%); AlScN's stiffness, 5% on 14 values (mark 10%) and 8% on 6 changes with doping (mark 50%); AlScN's piezoelectric constants e, 10% on 11 values (mark 20%) and 22% on 2 changes with doping (mark 50%); AlScN's piezoelectric constants d, 13% on 7 values (mark 30%); d33 in wurtzite alloys other than AlScN, 57% on 4 values (mark 30%), which misses; their gain in d33, 37% on 6 changes with doping (mark 50%); AlN alloys' coupling, 36% on 7 values (mark 30%) and 65% on 2 changes with doping (mark 50%), which misses; AlN alloys' sound speed, 6% on 5 values (mark 7%) and 20% on 3 changes with doping (mark 50%); AlN alloys' static permittivity, 19% on 8 values (mark 20%); wurtzites' optical permittivity, 12% on 11 values (mark 10%) and 37% on 5 changes with doping (mark 50%), which misses.", "For AlN and its alloys alone, the sizes were off by these amounts: static permittivity −35 to +15% (9 values); constants e −13 to +24% (14 values); constants d −22 to +28% (9 values); coupling −4 to +94% (7 values); stiffness −16 to +14% (19 values); optical permittivity −6 to −3% (3 values).", "Most alloys' measured values are films' or resonators', and laboratories differ by up to about half, so that error may not all be the method's. Strained films, GaN's piezoelectric constants and hosts other than AlN, GaN and ZnO weren't checked against measurements.", "Against denser k-meshes, in three alloys, the semilocal permittivities, stiffnesses and e33 moved by 0.2% at most, and the shears' e by under 2%.", "In 8 polar cells VASP, along our DFT code's patterns of shifts, differed on average by 12.6% in the ions' part of ε33, 1.2% in e33 and 0.3% in C33.", "In 12 nitride alloys, the standard deviation between two or three quasi-random arrangements was 0 to 8% in e33, 1 to 12% in d33f and 0 to 5% in ε33."], "phases": {"wurtzite": {"static_permittivity_33": {"r²SCAN+rVV10": 11.14, "r²SCAN": 11.2, "PBEsol": 12.03, "LDA": 11.72, "HSE06": 11.11}, "static_permittivity_11": {"r²SCAN+rVV10": 8.17, "r²SCAN": 8.19, "PBEsol": 8.71, "LDA": 8.51, "HSE06": 8.13}, "optical_permittivity_33": {"r²SCAN+rVV10": 4.69, "r²SCAN": 4.67, "PBEsol": 5.12, "LDA": 5.02, "HSE06": 4.58}, "optical_permittivity_11": {"r²SCAN+rVV10": 4.43, "r²SCAN": 4.41, "PBEsol": 4.81, "LDA": 4.72, "HSE06": 4.34}, "e33_C_per_m2": {"r²SCAN+rVV10": 1.96, "r²SCAN": 1.92, "PBEsol": 2.06, "LDA": 2.12, "HSE06": 1.95}, "e31_C_per_m2": {"r²SCAN+rVV10": -0.68, "r²SCAN": -0.66, "PBEsol": -0.72, "LDA": -0.74, "HSE06": -0.67}, "e15_C_per_m2": {"r²SCAN+rVV10": -0.28, "r²SCAN": -0.26, "PBEsol": -0.3, "LDA": -0.32, "HSE06": -0.28}, "d33_pm_per_V": {"r²SCAN+rVV10": 7.2, "r²SCAN": 7.1, "PBEsol": 8.5, "LDA": 8.4, "HSE06": 7.3}, "d31_pm_per_V": {"r²SCAN+rVV10": -2.7, "r²SCAN": -2.7, "PBEsol": -3.3, "LDA": -3.2, "HSE06": -2.8}, "d15_pm_per_V": {"r²SCAN+rVV10": -2.3, "r²SCAN": -2.1, "PBEsol": -2.7, "LDA": -2.8, "HSE06": -2.3}, "d33f_pm_per_V": {"r²SCAN+rVV10": 5.53, "r²SCAN": 5.45, "PBEsol": 6.35, "LDA": 6.22, "HSE06": 5.56}, "e31f_C_per_m2": {"r²SCAN+rVV10": -1.29, "r²SCAN": -1.25, "PBEsol": -1.41, "LDA": -1.46, "HSE06": -1.29}, "thickness_coupling_kt2_percent": {"r²SCAN+rVV10": 9.9, "r²SCAN": 9.6, "PBEsol": 11.0, "LDA": 11.3, "HSE06": 9.9}, "C33_GPa": {"r²SCAN+rVV10": 354, "r²SCAN": 353, "PBEsol": 324, "LDA": 340, "HSE06": 351}, "C11_GPa": {"r²SCAN+rVV10": 392, "r²SCAN": 391, "PBEsol": 364, "LDA": 381, "HSE06": 391}, "C12_GPa": {"r²SCAN+rVV10": 147, "r²SCAN": 144, "PBEsol": 142, "LDA": 150, "HSE06": 147}, "C13_GPa": {"r²SCAN+rVV10": 110, "r²SCAN": 108, "PBEsol": 109, "LDA": 115, "HSE06": 111}, "C44_GPa": {"r²SCAN+rVV10": 122, "r²SCAN": 123, "PBEsol": 111, "LDA": 116, "HSE06": 123}, "sound_speed_along_c_km_per_s": {"r²SCAN+rVV10": 10.29, "r²SCAN": 10.28, "PBEsol": 9.95, "LDA": 10.09, "HSE06": 10.26}, "gap_eV": {"r²SCAN+rVV10": 4.02, "r²SCAN": 4.05, "PBEsol": 3.51, "LDA": 3.5, "HSE06": 4.79}, "lattice_constants_A": {"r²SCAN+rVV10": [3.139, 4.96], "r²SCAN": [3.143, 4.967], "PBEsol": [3.148, 4.965], "LDA": [3.124, 4.926], "HSE06": [3.141, 4.954]}, "what_explains_them_in_r²SCAN+rVV10": {"c_over_a": 1.58, "mean_u": 0.3863, "least_and_most_buckling_of_a_column_A": [0.4, 0.59], "volume_per_cation_site_A3": 21.17, "density_g_per_cm3": 3.704, "by_element": {"Al": {"coordination": 4.0, "bond_A": 1.897, "bader_charge_e": 2.5, "born_charge_11_33_e": [2.55, 2.69], "shift_against_N_pm_per_MV_per_cm": 0.21, "shift_against_N_pm_per_percent_of_strain": 0.97}, "Hf": {"coordination": 4.1, "bond_A": 2.07, "bader_charge_e": 2.36, "born_charge_11_33_e": [3.46, 4.87], "shift_against_N_pm_per_MV_per_cm": 0.77, "shift_against_N_pm_per_percent_of_strain": 2.53}, "N": {"coordination": 4.0, "bond_A": 1.899, "bader_charge_e": -2.47, "born_charge_11_33_e": [-2.59, -2.76]}, "C": {"coordination": 4.0, "bond_A": 1.946, "bader_charge_e": -3.03, "born_charge_11_33_e": [-2.43, -3.26], "shift_against_N_pm_per_MV_per_cm": -0.29, "shift_against_N_pm_per_percent_of_strain": -0.8}}, "vacancies'_and_guest_anions'_sites": [{"what": "C", "bonded_sites": ["Al", "Al", "Al", "Al"], "nearest_dopant_A": 3.1}, {"what": "C", "bonded_sites": ["Al", "Al", "Al", "Al"], "nearest_dopant_A": 3.1}], "effective_polar_frequency_11_33_per_cm": [668, 545], "ions'_part_of_the_permittivity_33": {"linear": 6.45, "between fields of ±1 MV/cm": 6.44}, "with_the_ions_clamped": {"e33_C_per_m2": -0.41, "C33_GPa": 456}, "ions'_part_of_e33_C_per_m2": {"linear": 2.36, "between strains of ±0.5%": 2.37}}}}, "changes": {"from": "AlN, stress-free", "the wurtzite phase's static permittivity along c": {"r²SCAN+rVV10": 1.99, "r²SCAN": 2.03, "PBEsol": 2.24, "LDA": 2.19, "HSE06": 1.96, "methods_agree_on_the_sign": "yes"}, "the wurtzite phase's e33, in C/m²": {"r²SCAN+rVV10": 0.45, "r²SCAN": 0.46, "PBEsol": 0.47, "LDA": 0.48, "HSE06": 0.42, "methods_agree_on_the_sign": "yes"}, "the wurtzite phase's d33 with its plane clamped, in pm/V": {"r²SCAN+rVV10": 1.61, "r²SCAN": 1.64, "PBEsol": 1.87, "LDA": 1.79, "HSE06": 1.54, "methods_agree_on_the_sign": "yes"}, "the wurtzite phase's thickness coupling kt², in %": {"r²SCAN+rVV10": 3.1, "r²SCAN": 3.2, "PBEsol": 3.4, "LDA": 3.4, "HSE06": 2.8, "methods_agree_on_the_sign": "yes"}, "the wurtzite phase's C33, in GPa": {"r²SCAN+rVV10": -30, "r²SCAN": -31, "PBEsol": -30, "LDA": -31, "HSE06": -30, "methods_agree_on_the_sign": "yes"}}, "r²SCAN+rVV10_structure_of_the_wurtzite_phase": {"cell_A": [[9.418, 0.0, 0.0], [0.0, 10.875, 0.0], [0.0, 0.0, 9.92]], "fractional_positions": {"Al": "0.0015 0.0018 0.9999; 0.1662 0.2521 0.9999; 0.0033 0.1666 0.2505; 0.1651 0.4200 0.2501; 0.9951 0.0000 0.5036; 0.1632 0.2574 0.5031; 0.0002 0.1671 0.7514; 0.1666 0.4179 0.7524; 0.9986 0.5004 0.9996; 0.1668 0.7494 0.9998; 0.0039 0.6653 0.2528; 0.1582 0.9122 0.2469; 0.9978 0.4994 0.5023; 0.1625 0.7445 0.5036; 0.9995 0.6663 0.7508; 0.1669 0.9165 0.7517; 0.3316 0.0019 0.0107; 0.4989 0.2482 0.9999; 0.3309 0.1765 0.2479; 0.4977 0.4125 0.2523; 0.5034 0.2558 0.5032; 0.3328 0.1671 0.7511; 0.4996 0.4168 0.7509; 0.3343 0.5006 0.0004; 0.4926 0.7538 0.9962; 0.3282 0.6675 0.2523; 0.5043 0.9181 0.2481; 0.3331 0.5006 0.5012; 0.5046 0.7442 0.5031; 0.3331 0.6662 0.7507; 0.4993 0.9171 0.7506; 0.6670 0.9991 0.9990; 0.8347 0.2472 0.0014; 0.6656 0.1654 0.2493; 0.8367 0.4089 0.2521; 0.6715 0.0000 0.5034; 0.8334 0.2482 0.5010; 0.6669 0.1666 0.7521; 0.8337 0.4152 0.7508; 0.6671 0.4902 0.9966; 0.8421 0.7548 0.9971; 0.8373 0.9226 0.2521; 0.6690 0.4995 0.5020; 0.8330 0.7499 0.5012; 0.6677 0.6661 0.7616; 0.8337 0.9168 0.7511", "Hf": "0.3319 0.0011 0.4713; 0.6688 0.6646 0.2204", "N": "0.9991 0.0031 0.1909; 0.1637 0.2564 0.1913; 0.0021 0.1662 0.4435; 0.1646 0.4212 0.4422; 0.0004 0.0006 0.6936; 0.1660 0.2516 0.6937; 0.0015 0.1672 0.9421; 0.1667 0.4184 0.9433; 0.9967 0.5005 0.1924; 0.1648 0.7463 0.1913; 0.9974 0.6637 0.4438; 0.1478 0.9063 0.4411; 0.9995 0.4996 0.6932; 0.1664 0.7496 0.6933; 0.0034 0.6663 0.9408; 0.1672 0.9167 0.9435; 0.5006 0.2502 0.1913; 0.3328 0.1876 0.4420; 0.5015 0.4200 0.4436; 0.3325 0.0005 0.6881; 0.5007 0.2500 0.6935; 0.3315 0.1668 0.9426; 0.4971 0.4130 0.9412; 0.3345 0.5010 0.1936; 0.4842 0.7557 0.1898; 0.3330 0.6677 0.4442; 0.5174 0.9073 0.4418; 0.3331 0.4998 0.6923; 0.5009 0.7491 0.6942; 0.3301 0.6662 0.9409; 0.4967 0.9208 0.9419; 0.6703 0.9989 0.1909; 0.8352 0.2452 0.1935; 0.6652 0.1659 0.4425; 0.8339 0.4139 0.4435; 0.6668 0.0004 0.6938; 0.8332 0.2486 0.6920; 0.6668 0.1662 0.9433; 0.8362 0.4115 0.9414; 0.6680 0.4793 0.1904; 0.8523 0.7604 0.1915; 0.6696 0.6637 0.4387; 0.8333 0.9172 0.4436; 0.6673 0.4997 0.6938; 0.8330 0.7501 0.6929; 0.8361 0.9204 0.9408", "C": "0.3301 0.0031 0.2139; 0.6680 0.6658 0.9633"}}, "run_times": ["one phase's search with PET-MAD, and its r²SCAN+rVV10 relaxations in our DFT code, 2 runs (96 atoms): 810 to 1,472 s each on 8 vCPUs (Intel Xeon).", "r²SCAN+rVV10 relaxations and responses to fields and strains, for 1 phase, in our DFT code (96 atoms): 644 s on 16 vCPUs (AMD EPYC).", "the phases relaxed again in r²SCAN, in our DFT code, with steps from PET-MAD (96 atoms): 72 s on 8 vCPUs (Intel Xeon).", "r²SCAN relaxations and responses to fields and strains, for 1 phase, in our DFT code (96 atoms): 324 s on 16 vCPUs (AMD EPYC).", "the phases relaxed again in PBEsol, in our DFT code, with steps from PET-MAD (96 atoms): 31 s on 8 vCPUs (AMD EPYC).", "PBEsol relaxations and responses to fields and strains, for 1 phase, in our DFT code (96 atoms): 1,103 s on 16 vCPUs (Intel Xeon).", "the phases relaxed again in LDA, in our DFT code, with steps from PET-MAD (96 atoms): 54 s on 8 vCPUs (Intel Xeon).", "LDA relaxations and responses to fields and strains, for 1 phase, in our DFT code (96 atoms): 880 s on 16 vCPUs (Intel Xeon).", "HSE06 relaxations and responses to fields and strains, for 1 phase, in our DFT code (96 atoms): 3,411 s on 16 vCPUs (AMD EPYC)."]}